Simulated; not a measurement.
{"fragment": "CH3CH2CH2C", "formula": "C4H7", "face": "Rh(100)", "about": "Part of a network of reactions for the thermal atomic layer deposition of Rh on itself. The slab was cut from the crystal at rev-vdW-DF2's lattice (a = 3.811 Å), and is 7.6 Å thick, with its lowest 60% of atoms held. In rev-vdW-DF2 its surface energy is 14% above that of the lowest face that was tried, (111). In rev-vdW-DF2's tests of this slab with Cl, CO and an adatom, a finer k-mesh than the energies' moved an energy of adsorption by up to 0.01 eV (0.6%), a wider cell (where the site was the same) by 0.007 eV (0.4%), and more held layers by 0.02 eV (1.1%), where the percentages are of those energies' mean size.", "method": "Plane-wave PAW DFT. rev-vdW-DF2 made the structures and vibrations, from starts that learned potentials proposed, and r²SCAN+rVV10, optB88-vdW and RPBE are single points on those structures. optB88-vdW is close kin to rev-vdW-DF2, so their agreement shows little, and RPBE has no dispersion, so it binds large fragments too weakly. A star marks what is adsorbed. Each fragment is alone in its cell on a clean face, where a film that grows is crowded and rough. Energies are electronic, with no zero-point energy unless they say so. The slab is Rh80, with its lowest 48 atoms held, in a cell of 1.16 nm² by 25 Å, with a dipole correction. Its k-mesh is 2×2 shifted for structures and 3×3 for energies, which are extrapolated from a Gaussian smearing of 0.2 eV. Each energy had a search for lower electronic states. rev-vdW-DF2's also tested for a magnet, and the other methods have spin only where it found one. Free molecules and solids were relaxed in rev-vdW-DF2 too, in cells and meshes of their own, and each method has one cutoff for them and the slab. Atoms count as bonded within 1.22 times the sum of their covalent radii plus 0.1 Å, and hollows of different stacking aren't told apart. Wavenumbers are with the slab held still, so by the reduced mass the stretch of a bond to one of its atoms is too low, by up to about half where that atom is much the lighter.", "search": "The learned potential PET-MAD relaxed 112 starts, which were made by docking it at random sites. It then tried 64 changes to the lowest. Another learned potential relaxed 144 more starts. DFT relaxed 4 of the proposed structures.", "known_errors": ["Against 9 binding energies of H, O and small molecules on Ru, Rh and Ir, derived from measurements, the mean absolute error was 0.33 eV (29% of the mean size) in rev-vdW-DF2, 0.49 (43%) in r²SCAN+rVV10, 0.33 (29%) in optB88-vdW and 0.29 (25%) in RPBE. In rev-vdW-DF2, all of them were too strong. RPBE's error is mostly that of NH₃ and two alkanes, which it binds too weakly or not at all. In rev-vdW-DF2, 7 differences between them of over 0.2 eV (0.61 on average) were 25% off, and 100% had the right sign. So rev-vdW-DF2 missed our pass mark (0.2 eV and 25%, with differences under 50% off and 85% right in sign). Trends between faces are barely tested. No measured case had a halogen, a precursor or a large ligand, or was on Mo or a compound.", "A random 75 early fragments were searched again, about three times as hard and from another seed. In rev-vdW-DF2 that found a state over 0.1 eV lower (3% of a mean formation energy) in 6 of them, by at most 0.8 eV. The larger ones among them had had about 50 to 65 starts on PET-MAD, where later ones have 112."], "first_starts_that_became_something_else_on_PET-MAD": {"CH3CH2CHC* + H*": 1}, "formation_energy_eV": {"reaction": "4 CH4(g) → CH3CH2CH2C* + 4.5 H2(g)", "rev-vdW-DF2": 1.82, "r²SCAN+rVV10": 1.97, "optB88-vdW": 1.87, "RPBE": 3.23, "range": "1.41 eV, 63% of their mean size (0.15 eV without RPBE)", "signs": "agree"}, "in_rev-vdW-DF2": {"bonded": "C to 4 Rh", "bonds_to_the_slab_Å": {"C1–Rh(s)": [2.1, 2.11, 2.12, 2.12]}, "own_bonds_Å": {"C1–C2": 1.52, "C2–C5": 1.54, "C5–C8": 1.52}, "bader_charge_e": -0.32, "bader_charges_e": {"C1": -0.42, "C2": 0.04, "C5": 0.06, "C8": 0.01}, "work_function_eV": {"clean": 5.37, "with_it": 4.85}, "d_band_centre_of_the_bonded_atoms_when_clean_eV": -1.69, "largest_move_of_a_slab_atom_Å": 0.09, "wavenumbers_cm-1": "36 84 113 138 187 254 320 357 382 517 740 815 852 940 1026 1032 1049 1183 1214 1275 1307 1344 1384 1388 1419 1427 2716 2882 2900 2919 2952 2966 3011", "poses_and_their_eV_above_it_on_the_structures_mesh": [["C to 4 Rh", 0.0], ["C to 4 Rh", 0.04]], "structure_Å": "C1 0.00 0.00 1.03; C2 0.10 0.03 2.56; H3 0.65 -0.87 2.90; H4 0.72 0.90 2.84; C5 -1.25 0.10 3.29; H6 -1.06 0.36 4.34; H7 -1.85 0.93 2.86; C8 -2.05 -1.20 3.22; H9 -2.28 -1.47 2.17; H10 -1.48 -2.04 3.66; H11 -3.01 -1.11 3.74; Rh(s) -1.32 -1.33 0.08; Rh(s) -1.33 1.33 0.05; Rh(s) 1.33 -1.33 0.05; Rh(s) 1.32 1.33 0.05"}, "run_times": ["a search for a fragment's poses with the learned potential PET-MAD (91 atoms): 740 s on 16 vCPUs (AMD EPYC).", "relaxations with a learned potential, and not DFT (91 atoms): 11 s on one shared H100.", "rev-vdW-DF2 relaxation of a slab, 5 runs (80 to 91 atoms): 67 to 390 s each on 16 vCPUs (AMD EPYC, Intel Xeon).", "rev-vdW-DF2 single point on a slab, with a search for lower electronic states, 3 runs (80 to 91 atoms): 36 to 1,393 s each on 16 vCPUs (AMD EPYC, Intel Xeon).", "r²SCAN+rVV10 single point on a slab, with a search for lower electronic states, 2 runs (80 to 91 atoms): 157 to 278 s each on 16 vCPUs (AMD EPYC, Intel Xeon).", "optB88-vdW single point on a slab, with a search for lower electronic states, 2 runs (80 to 91 atoms): 127 to 129 s each on 16 vCPUs (Intel Xeon).", "RPBE single point on a slab, with a search for lower electronic states, 2 runs (80 to 91 atoms): 57 to 153 s each on 16 vCPUs (AMD EPYC, Intel Xeon).", "rev-vdW-DF2 force constants of an adsorbate by finite differences in the DFT code, 2 runs (91 atoms): 1,051 to 1,268 s each on 16 vCPUs (Intel Xeon)."]}